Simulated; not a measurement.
{"material": "A free film of polar orthorhombic (Pca2₁) ZrO2 with (100) faces, 4 layers of cations thick, at its crystal's own lattice, bare", "series": ["A free film of polar orthorhombic (Pca2₁) ZrO2 with (100) faces, at its crystal's own lattice, bare. What changes is the thickness.", "A free film of ZrO2 with faces that come from the fluorite cube's {100}, 4 layers of cations thick, at its crystal's own lattice, bare. What changes is the phase and its face.", "A free film of polar orthorhombic (Pca2₁) ZrO2 with (100) faces, 4 layers of cations thick, bare. What changes is the strain.", "A free film of polar orthorhombic (Pca2₁) ZrO2 with (100) faces, 4 layers of cations thick, at its crystal's own lattice, with both faces ended alike. What changes is the ending."], "method": "Plane-wave PAW DFT in VASP 6.6.1, with static nuclei and a 600 eV cutoff, on a neutral periodic film of Zr8O16 with 14 Å of vacuum and a dipole correction. It was cut from the crystal's r²SCAN+rVV10 structure (indexed on a cell of 5.273, 5.062 and 5.085 Å at 90.0°, 90.0° and 90.0°), with a face of 5.062 × 5.085 Å at 90.0°. Energies are on a 2×2 k-mesh that is shifted off Γ. Levels are on a 2×2 one with Γ, which can miss a band's edge, and so are HSE06's energies, as differences from r²SCAN+rVV10's. One-shot HSE06 is HSE06's energy and levels on r²SCAN+rVV10's orbitals, without self-consistency. There is no vibrational energy, substrate or electrode. The learned potential PET-MAD, with an electrostatic term of ours, relaxed 157 arrangements of a face on 1 cut between the layers of cations, with the inside held, and then 16 whole films. It also relaxed 13 starts made from the forms that like films take at another thickness or strain, in a smaller cell or in a like compound. With steps from PET-MAD, r²SCAN+rVV10 relaxed 4 structures, and this is the lowest that keeps the phase. The others ended -1.41, -1.41 and -1.41 eV from it. One that only DFT keeps may have little or no barrier against leaving its phase. No larger cell was searched, and no other phase unless this film or a like one fell into it. Every atom was free, with no symmetry. The other functionals' values are single points on that structure and on its crystal's. By our own marks, a film keeps its phase if at most a twentieth of its middle layers' bonds break, as few are new, and as vectors they lie within 0.35 Å of the crystal's on average. A bond that moves by over 1.2 Å counts as broken.", "known_errors": ["r²SCAN+rVV10's bare surface energies, as means over Wulff shapes, against 17 measured on oxides, nearly all by calorimetry on powders: 28% off on average (our mark is 25%), and 7 are too large in size; the changes between them are 79% off (mark 50%), and 37 of 49 go the right way. This missed our marks. The measurements disagree too: monoclinic ZrO2 has 3.45 J/m² by its heat of solution (Radha et al., 2009), and 1.93 by that of adsorbing water (Drazin and Castro, 2015).", "r²SCAN+rVV10's shifts of the outer atoms, against 18 from diffraction on TiO2, Al2O3, MgO and ZnO: 64% off on average (our mark is 40%), and 12 are too large in size; 16 of 18 have the right sign. This missed our marks.", "The crystals' ionisation energies in HSE06, one-shot or self-consistent, against 9 from photoemission on oxides and GaN: 7% off on average (our mark is 10%), and 3 are too large in size; the changes between them are 71% off (mark 50%), and 24 of 27 go the right way. This missed our marks.", "A search with twice the effort, from another seed, found a lower form, by over 0.02 J/m², in 0 of 40 bare films that keep their phase. The largest gain was 0.00 J/m², or 0% of their mean surface energy.", "The records give the forms so found, but a film with no such start may have missed as much.", "In PBEsol, Quantum ESPRESSO's energies for each area differ from VASP's by 1.1% on average, in 82 of our bare films.", "On average over the 319 of our bare ZrO2 films that had both, one-shot HSE06 differs from self-consistent HSE06 by 0.2% in the energy for each area, +0.05 eV (+0.6%) in the ionisation energy and +0.12 eV (+2.4%) in the gap."], "doubts": ["Some of these results are doubtful; see the notes after them."], "thickness_at_the_crystal's_density_nm": 1.05, "r²SCAN+rVV10_phase": "Of the 42 bonds that its middle has as cut, it has broken 0, and it has made 1 new. As vectors they lie 0.21 Å from the crystal's. The coordination there is 6.5. So it keeps its phase. It is only metastable, as another film that was found lies 1.41 eV a cell (177 meV per cation) lower in r²SCAN+rVV10, at the same lattice. Of the 42 bonds that that one's middle has as cut, it has broken 0, and it has made 1 new. As vectors they lie 0.51 Å from the crystal's. The coordination there is 5.5. So it has left its phase, as it was cut. Of the compound's crystals that we calculated, each turned and strained to fit, the nearest to its middle is tetragonal (P4₂/nmc), with the atoms a root-mean-square 0.07 Å off, and the next is cubic P-43m (the rhombohedral R3m phase before any strain), at 0.22 Å.", "energies": {"about": "The film's energy over that of its crystal, for the area of its two faces, so it's their mean.", "surface_energy_J_per_m2": {"r²SCAN+rVV10": 2.136, "r²SCAN": 1.887, "PBEsol": 1.777, "LDA": 2.036, "one-shot HSE06": 1.755, "HSE06": 1.753, "spread_as_percent_of_the_main_value": 18}, "the_compound's_usual_phase": "monoclinic (P2₁/c)", "the_film's_energy_over_that_phase's_crystal_meV_per_cation": {"r²SCAN+rVV10": 892.8, "r²SCAN": 807.8, "PBEsol": 766.1, "LDA": 857.7, "one-shot HSE06": 767.2, "HSE06": 766.7}, "its_own_crystal's_part_of_that_meV_per_cation": {"r²SCAN+rVV10": 34.8, "r²SCAN": 50.0, "PBEsol": 52.3, "LDA": 40.1, "one-shot HSE06": 62.4, "HSE06": 62.7}}, "r²SCAN+rVV10_stress": {"about": "The film's stress beyond its crystal's, as the mean of its two faces. It's positive where a face would shrink, and x is along the cell's first axis.", "surface_stress_N_per_m": {"xx": -0.95, "yy": 0.1, "xy": -1.96}}, "r²SCAN+rVV10_polarisation": {"cations'_mean_shift_against_the_anions_along_x_y_and_the_normal_A": {"in_the_crystal": [0.0, -0.289, 0.0], "in_the_film's_middle": [-0.014, -0.231, 0.001]}, "about_that_shift": "The film's is the crystal's, plus the mean change in each middle cation's offset from the centre of the 8 anions that are its nearest in the unstrained crystal.", "that_shift_in_the_middle_along_the_crystal's_as_percent_of_it": 80}, "levels_eV": {"the_top's_vacuum_over_the_bottom's": {"r²SCAN+rVV10": 0.34, "r²SCAN": 0.34, "PBEsol": 0.29, "LDA": 0.31, "HSE06": 0.38}, "about_the_edges": "Against the vacuum beside each face. The film's own edges are its last filled and first empty levels, wherever in the film they lie. The crystal's edges are those of the bulk, placed by the mean potential at the middle layers' cations, so they leave out surface states and confinement.", "the_film's_own_edges": {"r²SCAN+rVV10": {"top": {"ionisation_energy": 7.4, "electron_affinity": 3.9}, "bottom": {"ionisation_energy": 7.06, "electron_affinity": 3.56}, "gap": 3.5}, "one-shot HSE06": {"top": {"ionisation_energy": 8.15, "electron_affinity": 3.45}, "bottom": {"ionisation_energy": 7.81, "electron_affinity": 3.11}, "gap": 4.7}, "HSE06": {"top": {"ionisation_energy": 8.13, "electron_affinity": 3.57}, "bottom": {"ionisation_energy": 7.75, "electron_affinity": 3.18}, "gap": 4.57}}, "the_crystal's_edges": {"r²SCAN+rVV10": {"top": {"ionisation_energy": 8.05, "electron_affinity": 3.67}, "bottom": {"ionisation_energy": 7.71, "electron_affinity": 3.33}, "gap": 4.38}, "one-shot HSE06": {"top": {"ionisation_energy": 8.8, "electron_affinity": 3.19}, "bottom": {"ionisation_energy": 8.45, "electron_affinity": 2.85}, "gap": 5.61}, "HSE06": {"top": {"ionisation_energy": 8.84, "electron_affinity": 3.34}, "bottom": {"ionisation_energy": 8.46, "electron_affinity": 2.96}, "gap": 5.51}}}, "r²SCAN+rVV10_structure": {"about": "Coordinations are Hoppe's effective ones, with their weighted bond lengths. An anion's charge is Bader's, with its hydrogens'. A face's anions are those down to 1.2 Å under its outer layer of cations.", "space_group_within_0.05_A": "P1", "its_cut_leaves_two_like_faces": true, "the_crystal": {"coordination": 6.8, "bond_A": 2.148, "bader_charge_e": 2.68, "anions": ["4 O on 3 cations at 2.12 Å, -1.33 e", "4 O on 4 cations at 2.19 Å, -1.35 e"]}, "layers_of_cations_from_the_top": {"coordination": [4.9, 6.7, 6.2, 4.8], "bond_A": [2.057, 2.139, 2.127, 2.06], "bader_charge_e": [2.58, 2.67, 2.68, 2.6]}, "spacings_between_them_A": [2.559, 2.665, 2.671], "their_changes_from_the_crystal's_percent": [-2.9, 1.1, 1.3], "each_face's_anions_and_any_foreign_ones_inside": {"top": ["2 O on 2 cations at 1.97 Å, -1.21 e", "1 O on 3 cations at 2.15 Å, -1.36 e"], "bottom": ["2 O on 2 cations at 2.03 Å, -1.27 e", "1 O on 3 cations at 2.09 Å, -1.32 e", "1 O on 4 cations at 2.25 Å, -1.35 e"]}, "cell_A": [[5.062, 0.0, 0.0], [0.0, 5.085, 0.0], [0.0, 0.0, 24.0]], "fractional_positions": {"O": "0.5426 0.4791 0.7088; 0.0528 0.6595 0.7009; 0.9164 0.1155 0.6436; 0.4644 0.0093 0.6064; 0.4697 0.5208 0.6064; 0.9661 0.5812 0.5939; 0.0604 0.1001 0.5265; 0.5524 0.5036 0.5053; 0.5303 0.0011 0.4923; 0.0668 0.5956 0.4778; 0.9586 0.0770 0.4136; 0.4794 0.4985 0.3991; 0.4881 0.9939 0.3762; 0.9637 0.5605 0.3675; 0.0103 0.0224 0.2994; 0.5006 0.4910 0.2912", "Zr": "0.2280 0.3672 0.6658; 0.7285 0.7449 0.6599; 0.7360 0.2472 0.5654; 0.2786 0.7577 0.5470; 0.2647 0.2564 0.4513; 0.7413 0.7461 0.4390; 0.7481 0.2554 0.3372; 0.2643 0.7415 0.3306"}}, "notes_on_the_results": {"doubts": ["Any faces with which it leaves its phase are passed over, so its faces needn't be those that it has at other thicknesses.", "The lowest form with which it passes our marks differs from those of the like films of HfO2 and Hf0.5Zr0.5O2.", "No barrier towards the lower film was calculated, so this one may only rest on a shoulder on the way there."]}, "run_times": ["a crystal's r²SCAN+rVV10 relaxation in VASP, with steps from PET-MAD, 10 runs (12 to 24 atoms): 274 to 1,537 s each on 16 vCPUs (AMD EPYC, Intel Xeon).", "a search of the faces with the learned potential PET-MAD, 2 runs (24 atoms): 119 to 155 s each on 16 vCPUs (AMD EPYC, Intel Xeon).", "a film's r²SCAN+rVV10 relaxation in VASP, with steps from PET-MAD, 4 runs (24 atoms): 224 to 1,448 s each on 16 vCPUs (AMD EPYC, Intel Xeon).", "relaxations with the learned potential PET-MAD, 2 runs (24 atoms): 40 to 63 s each on 8 vCPUs (AMD EPYC).", "a film's single points in VASP, in r²SCAN+rVV10, r²SCAN, PBEsol and the LDA, with Bader's charges by critic2 (24 atoms): 1,005 s on 16 vCPUs (AMD EPYC).", "a film's one-shot HSE06 single point in VASP, after one in r²SCAN+rVV10 (24 atoms): 264 s on 16 vCPUs (AMD EPYC).", "a film's HSE06 single point in VASP, after one in r²SCAN+rVV10 (24 atoms): 1,321 s on 16 vCPUs (AMD EPYC).", "a crystal's single points in VASP, in r²SCAN+rVV10, r²SCAN, PBEsol and the LDA, with Bader's charges by critic2 (12 atoms): 202 s on 8 vCPUs (AMD EPYC).", "a crystal's one-shot HSE06 single point in VASP, after one in r²SCAN+rVV10, 3 runs (12 atoms): 118 to 197 s each on 8 vCPUs (AMD EPYC).", "a crystal's HSE06 single point in VASP, after one in r²SCAN+rVV10 (12 atoms): 620 s on 16 vCPUs (AMD EPYC).", "a crystal's single points in VASP, in r²SCAN+rVV10, r²SCAN, PBEsol and the LDA, with Bader's charges by critic2, 2 runs (12 atoms): 179 to 240 s each on 16 vCPUs (AMD EPYC).", "a crystal's HSE06 single point in VASP, after one in r²SCAN+rVV10, 2 runs (12 atoms): 1,148 to 1,197 s each on 32 vCPUs (AMD EPYC).", "a crystal's r²SCAN+rVV10 relaxation in VASP, with steps from PET-MAD, 2 runs (12 atoms): 330 to 446 s each on 8 vCPUs (Intel Xeon)."]}